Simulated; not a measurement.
{"formula": "K2Zn(H2P2O7)2·2H2O", "space_group": "P-1", "property": "point defect", "of": {"defect": "O vacancy", "site": ["O", "2i", 0.0487, 0.2084, 0.7657]}, "method": {"name": "HSE06 supercell at one k-point, with the atoms held where r²SCAN left them after a search in PBEsol, and corrected for its size", "program": "VASP 6.6.1, with our DFT code for the band gap and the permittivities, and pydefect 0.10.1 for the correction", "known_error": "Seven anion vacancies' levels were 0.5 eV from measured ones on average."}, "notes": ["Only the nearest neighbours are listed, so longer bonds may be left out.", "The remaining notes are on the crystal's structure and ground state.", "The gap in r²SCAN is typically 20 to 30% too narrow, by our tests."], "caution": "Some of these results are doubtful; see the notes after them.", "structure": {"cell": {"a": 6.835, "b": 7.364, "c": 7.549, "alpha": 80.39, "beta": 72.46, "gamma": 82.96}, "sites": [["K", "2i", 0.3898, 0.7611, 0.2008], ["Zn", "1a", 0, 0, 0], ["H", "2i", 0.113, 0.3133, 0.7837], ["H", "2i", 0.1278, 0.1747, 0.642], ["H", "2i", 0.2508, 0.4529, 0.0315], ["H", "2i", 0.4477, 0.2259, 0.4266], ["P", "2i", 0.179, 0.2232, 0.2539], ["P", "2i", 0.2502, 0.6873, 0.7409], ["O", "2i", 0.0487, 0.2084, 0.7657], ["O", "2i", 0.0626, 0.7345, 0.6484], ["O", "2i", 0.2079, 0.1046, 0.1027], ["O", "2i", 0.2432, 0.8242, 0.8697], ["O", "2i", 0.2417, 0.488, 0.8317], ["O", "2i", 0.2661, 0.1433, 0.413], ["O", "2i", 0.2671, 0.4153, 0.1639], ["O", "2i", 0.4343, 0.7099, 0.5591]], "relaxed_in": "r²SCAN", "starting_structure": "a measured one from the Crystallography Open Database"}, "values": {"host_band_gap_eV": 7.13, "stable_charges": [2, 0], "further_charges_may_be_stable": true, "transition_levels": [{"charges": "+2/0", "above_valence_band_eV": 2.95, "below_conduction_band_eV": 4.18}]}, "ground_state": {"method": "r²SCAN", "program": "our DFT code", "energy_above_hull_meV_per_atom": 0, "magnetic_order": "none"}, "notes_on_the_results": {"notes": ["Charges from +2 to 0 were calculated, in a supercell of 93 atoms whose images lie 9.6 Å apart. There, at one mean-value k-point, away from Γ, VASP relaxed ten defect structures with PBEsol, and then, with r²SCAN, the best at each charge that the defect held. A relaxation stops, often at its first step in the second functional, once it is predicted to gain under 4 meV more in the first or 8 meV in the second, and that gain is counted. One that runs out of steps may have up to 50 meV left. The size correction (after Kumagai and Oba) uses a static permittivity of 5.1 to 6.6 by axis. Of two sites it is on the one that is lowest at a charge of +2, by 2.33 eV in PBEsol. Its other charges were started only there, and on another site its levels may differ. Of the eight sites that O has, only three were calculated.", "VASP then ran HSE06 on three of the defect's structures and on the perfect cell, with the atoms held. Those are the states that were stable in r²SCAN or might become so, and the hybrid hasn't tested any other charge. The valence-band top is the perfect cell's highest level, moved by r²SCAN's step from its k-point to the true top, and the gap of 7.1 eV is HSE06's by our DFT code.", "As the Fermi level rises through the gap, the defect's charge goes from +2 to 0. (+2/0) lies 2.95 eV above the valence-band top and 4.18 eV below the conduction-band bottom. It takes more than one electron at once (negative U), and there the charge +1 lies 2.34 eV higher. No negative state was found to be stable in the gap.", "Counting from the valence-band top, the study from r²SCAN's energies, in the same gap, has (+2/0) at 2.78 eV.", "At a charge of +2, one H atom nearby moves 2.1 Å away from the site, and then has 1 O at 0.98 Å, while one other H atom moves 1.0 Å away from the site. At a charge of 0, its 2 nearest H (at first 0.98 Å away) move about 0.55 Å inwards.", "It didn't settle on every site, so a lower one may have been missed. No run was made at a negative charge, since the search stops where PBEsol shows no level of the defect's own for more electrons, so such a state isn't ruled out.", "HSE06 often makes so wide a gap too narrow, by a few tenths of an eV or, in the widest, by over 2 eV, so levels may lie further from one edge or both than is given, and one just inside the true gap may be missed."]}, "run_times": {"this_property": ["Our DFT code, r²SCAN single point (31 atoms, 36 k-points): 9 s on 16 vCPUs (AMD EPYC).", "Our DFT code, HSE06 single point with band energies (31 atoms, 3×3×3 k-mesh, bands at 1 k-point): 2.9 min on 16 vCPUs (AMD EPYC).", "Our DFT code, r²SCAN single point with band energies (31 atoms, 60 k-points, bands at 4 k-points): 11 s on 16 vCPUs (AMD EPYC).", "Our DFT code, r²SCAN DFPT Γ-point phonons, permittivity and Born charges with their ground state (31 atoms, 36 k-points, further k-points of its own for the field's response): 97 s on 16 vCPUs (AMD EPYC).", "pydefect, finite-size charge corrections, 9 runs: 2 to 3 s each on 4 vCPUs, summing to 22 s.", "Its runs, timed or not, include those on the perfect crystal, and the semilocal search for the defect's structures."]}}